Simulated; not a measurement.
{"formula": "KRu2O6", "space_group": "P-31m", "property": "orbital make-up of the electronic states", "method": {"name": "r²SCAN, with Löwdin's projections of the states", "program": "our DFT code", "known_error": "In our tests on 61 crystals, our DFT code and VASP agreed within 0.05 eV on a centre and 1 point on a share nine times in ten, but another choice of orbitals often changes a share by 10 to 60% of itself, and typically moves a centre by 0.1 eV, or by 0.3 for an early metal's d and 0.7 for a metal's p."}, "notes": ["Our DFT code projects the states on free atoms' orbitals, made orthogonal by Löwdin's method, and our own script averages over energy, so counts and shares are approximate.", "A shell's centre is the mean energy of the middle 80% of its filled states, over all its element's atoms, and its marks are the means around their 10% and 90% points. Its count includes its share of the bonds, so a formally empty shell has one too.", "What a shell has below the lowest energy that is counted, as in the 2s bands of N, O and F, is left out, so its count can be short.", "Energies are from the Fermi level, and states are counted down to −12 eV, or −17 for K 3p. A shell may have gaps between its marks, so its centre is a mean and needn't be a level. Weight in a distant band can pull a mark far out, and the centre too.", "Densities of states are of both spins, and are converged to about 5%, except beside narrow peaks and in dips. Those at the Fermi level are averaged over about 0.1 eV, so beside a steep edge they take in its tail.", "The empty d shell of K isn't projected on, though those of Ca, Sr and Ba are. So the other atoms' figures take in part of that weight, and can read up to about a fifth higher than they would beside one of those three.", "The rest of the states lies in shells that aren't named, such as most elements' outer s, or in no orbital, as between the atoms. Most metals' empty p shells aren't projected on, so their neighbours' counts and shares take in part of that weight.", "The remaining notes are on the crystal's structure and ground state.", "Without a U, r²SCAN can turn an insulating oxide or halide with moments into a metal.", "r²SCAN can give a metal moments that are too large, or that the real one lacks, and can choose the wrong order."], "caution": "The crystal's structure or ground state is in some doubt; see the notes after the results.", "values": {"filled_shells": {"K 3p": {"electrons_per_atom": 6.0, "centre_eV": -11.86, "lower_mark_eV": -11.9, "upper_mark_eV": -11.8}, "Ru 4d": {"electrons_per_atom": 5.5, "centre_eV": -4.61, "lower_mark_eV": -7.0, "upper_mark_eV": -0.6}, "O 2p": {"electrons_per_atom": 4.7, "centre_eV": -3.59, "lower_mark_eV": -6.5, "upper_mark_eV": -1.4}}, "states_at_the_fermi_level_per_eV_per_atom": 0.19, "mean_states_per_eV_per_atom_in_ranges_from_the_fermi_level": {"−1.5 to 0 eV": 0.36, "−0.3 to 0 eV": 0.29, "0 to 0.3 eV": 0.14, "0 to 1.5 eV": 0.42}, "shares_at_the_fermi_level_percent": {"O 2p": 49, "Ru 4d": 48, "the rest": 3}, "states_at_the_fermi_level_per_eV_per_atom_of_its_element": {"Ru 4d": 0.41, "O 2p": 0.14}}, "structure": {"cell": {"a": 5.197, "c": 5.807}, "sites": [["K", "1a", 0, 0, 0], ["Ru", "2d", "1/3", "2/3", 0.5], ["O", "6k", 0.3907, 0, 0.3195]], "relaxed_in": "r²SCAN", "starting_structure": "a calculated one from the Alexandria database"}, "ground_state": {"method": "r²SCAN", "program": "our DFT code", "energy_above_hull_meV_per_atom": 36, "magnetic_order": "antiferromagnetic"}, "notes_on_the_results": {"notes": ["Within 1.5 eV of the Fermi level the density of states, per eV and atom and averaged over about 0.1 eV, is highest (0.91) at +1.10 eV. It stays above half of that from +0.68 to +1.23 eV. Within 1.5 eV of the Fermi level it is lowest (0.083) at the lower end of that range.", "The remaining notes are on the crystal's structure and ground state.", "Another structure of this formula, one built by analogy with a form of KOs₂O₆, in space group P-1, lies 9 meV per atom below the crystal.", "In its magnetic order, a distortion strains the crystal by up to 0.9% and shifts atoms by up to 0.06 Å, which is averaged out in the structure that is given.", "The ground state leaves out spin–orbit coupling, which is strong on Ru, and can change or remove the moments, and with them the order and any gap."]}, "run_times": {"this_property": ["Our DFT code, r²SCAN single point with density of states (18 atoms, 200 k-points, 1,134-point k-mesh for the density of states, spin-polarised): 2.8 min on 16 vCPUs (Intel Xeon)."]}}